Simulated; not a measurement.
{"formula": "PdPt12Zn3", "space_group": "P4/mmm", "property": "electric field gradients and quadrupole couplings", "method": {"name": "r²SCAN", "program": "dft", "known_error": "In our tests on 74 crystals, 83 quadrupole couplings of various elements lay typically 10% from the measured ones, and within 25% four times in five, though small ones can be far off."}, "notes": ["Spin–orbit coupling is left out, which can move the gradients at and beside Pt. In our tests it moved some heavy elements' by next to nothing, and Bi's in Bi₂Se₃ by over half."], "caution": "Some of these results are doubtful; see the notes after them.", "values": {"sites": null}, "structure": {"cell": {"a": 3.903, "c": 15.605}, "sites": [["Pd", "1a", 0, 0, 0], ["Pt", "1c", 0.5, 0.5, 0], ["Pt", "1d", 0.5, 0.5, 0.5], ["Pt", "2h", 0.5, 0.5, 0.2514], ["Pt", "4i", 0, 0.5, 0.1282], ["Pt", "4i", 0, 0.5, 0.3755], ["Zn", "1b", 0, 0, 0.5], ["Zn", "2g", 0, 0, 0.2517]], "relaxed_in": "r²SCAN", "starting_structure": "a calculated one from the Alexandria database"}, "ground_state": {"method": "r²SCAN", "program": "dft", "energy_above_hull_meV_per_atom": 0, "magnetic_order": "none"}, "notes_on_the_results": {"notes": ["The gradients are for atoms at rest. Vzz is the tensor's principal value of largest size, in 10²¹ V/m², and η its asymmetry. A site's number counts its element's sites in the structure's order. None is given as a value, since a gradient at Pt didn't settle.", "The gradient at Pt1 didn't settle, since its Vzz of about +0.13 changes by 0.25 on a coarser mesh of k-points.", "At Pt2, Vzz = −11.4 along c and η = 0.", "At Pt3, Vzz = −9.97 along c and η = 0.", "At Pt4, Vzz = −4.12 at right angles to c and η = 0.81. A coarser mesh of k-points changes it by 8%.", "At Pt5, Vzz = −10.9 at right angles to c and η = 0.05.", "By Löwdin's projections, Pt2's d orbitals hold 9.04 electrons, and dxy + dx²−y² − (dxz + dyz)/2 − dz² is +0.11, with z along the axis of Vzz; Pt3's d orbitals hold 9.04 electrons, and dxy + dx²−y² − (dxz + dyz)/2 − dz² is +0.11, with z along the axis of Vzz; Pt5's d orbitals hold 9.05 electrons, and dxy + dx²−y² − (dxz + dyz)/2 − dz² is +0.12, with z along the axis of Vzz. These counts move charge from anions to cations, so they compare only between sites with like neighbours, and to about 0.03 electron. A positive imbalance makes Vzz more positive, but uneven p orbitals, which aren't counted, often outweigh it.", "Vzz at other sites: Pd −1.81, Zn1 −0.11, Zn2 −0.34.", "At another element's site that isn't called unsure, a coarser mesh of k-points may change the gradient by up to a quarter, or by 0.04 × 10²¹ V/m² where it is small."]}, "run_times": {"this_property": ["r²SCAN single point with electric field gradients (16 atoms, 768 k-points, 800 eV cutoff): 33 s on 16 vCPUs (AMD EPYC).", "r²SCAN single point with electric field gradients (16 atoms, 392 k-points, 800 eV cutoff): 4.0 min on 4 vCPUs (Intel Xeon).", "r²SCAN single point (16 atoms, 864 k-points): 24 s on 16 vCPUs (AMD EPYC).", "Together these used 31 vCPU-minutes."]}}